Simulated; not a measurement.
{"formula": "Ba12Sr6Ca", "space_group": "R-3", "property": "Bader charges", "method": {"name": "r²SCAN, with Bader's analysis of the density", "program": "our DFT code", "known_error": "In our tests on over 100 crystals, our DFT code's and VASP's mean charges of an element differed by 0.01 e in the median, and by about 0.3 e at most, in perchlorates, where our DFT code's match a calculation with all the electrons."}, "notes": ["A Bader charge is not an oxidation state: in a salt it's usually smaller, and in an alloy it also counts how the atoms share the space.", "Our own script averages the atoms' charges, and gives any maximum of the density on a bond between two like atoms of a non-metal or metalloid to those atoms.", "Electrons between the atoms, as in an electride, count as an atom's unless the density has a maximum there."], "caution": "The crystal's structure or ground state is in some doubt; see the notes after the results.", "values": {"mean_charges_e": {"Ba": 0.26, "Sr": -0.32, "Ca": -1.13}, "mean_basin_volumes_Å3": {"Ba": 61.9, "Sr": 67.8, "Ca": 71.7}}, "structure": {"cell": {"a": 15.128, "c": 18.498}, "sites": [["Ba", "18f", 0.0359, 0.1855, 0.8112], ["Ba", "18f", 0.0625, 0.8536, 0.4102], ["Sr", "18f", 0.0378, 0.4419, 0.7047], ["Ca", "3a", 0, 0, 0]], "relaxed_in": "r²SCAN", "starting_structure": "a calculated one from the Alexandria database"}, "ground_state": {"method": "r²SCAN", "program": "our DFT code", "energy_above_hull_meV_per_atom": 47, "magnetic_order": "ferromagnetic", "kind_of_order_is_decided_in_this_method": false}, "notes_on_the_results": {"notes": ["The remaining notes are on the crystal's structure and ground state.", "DFT often gives a metal weak moments that the real one lacks, so this one's may not be real."]}, "run_times": {"this_property": ["Our DFT code, r²SCAN single point with Bader charges, 2 runs (19 atoms, 81 k-points, spin-polarised): 7.4 to 33 min each on 16 vCPUs (Intel Xeon)."]}}